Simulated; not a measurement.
{"material": "SrTiO₃/CaZr₀.₇₅Hf₀.₂₅O₃ on SrTiO₃(001)", "family": "junctions of perovskite oxides", "design": {"substrate": "SrTiO3", "face": "001", "first": "SrTiO3", "second": "CaZr0.75Hf0.25O3"}, "junction": "SrTiO₃/CaZr₀.₇₅Hf₀.₂₅O₃ on SrTiO₃(001)", "structure": "perovskite", "substrate": "SrTiO₃", "face": "(001)", "method": {"program": "dft", "version": "0.2.0 for most permittivities and relaxations of superlattices", "settings": "PAW at 520 eV. Each layer is relaxed in r²SCAN as a strained bulk crystal. Its band edges are those of a dielectric-dependent hybrid, which is PBE0 with its share of exact exchange set once to the inverse of the layer's electronic permittivity in r²SCAN. r²SCAN adds the shifts from a finer k-mesh and from spin–orbit coupling. The potentials at the atoms of an r²SCAN superlattice line up the two layers, whose middles are held while the interfaces relax, and the barriers are the mean of its two interfaces'."}, "check_against_measurements": {"summary": "The barrier for holes was compared with five measured junctions (Schafranek et al., 2011; Treske et al., 2015; Baniecki et al., 2017; Kim et al., 2019; Hoffmann et al., 2026), which are too few for a verdict. Two of the five are photoemission values that their authors think 0.3 and 0.4 eV too small, and two more junctions were left out since laboratories disagree. Its mean error was 0.58 eV in a value, more than the measured values' mean size of 0.34 eV, and 0.43 eV in a change between two junctions, which beats predicting no change (0.73 eV) only through one of the five. Two barriers calculated as 1.1 eV were measured as 0.16 and 0.30 eV, and one calculated as −0.54 eV as 0.15 eV. HSE06, which hadn't been chosen beforehand, did better on the same five, with 0.37 eV in a value and 0.16 eV in a change. The barrier for electrons did worse than predicting no change, with a mean error of 1.2 eV on six junctions, whose values were derived from valence offsets and gaps, or from tunnelling fits that their authors call underestimates (Kim et al., 2017 and 2019; Cho et al., 2021). Alloys and the gaps are unchecked.", "properties": {"barrier for holes": {"bar": "missed, with too few cases, an error in a change of 0.43 eV, against a bar of 0.35 and 0.73 for predicting no change, and an error in a value of 0.58 eV, against a bar of 0.17", "least_change_taken_as_resolved": "0.75 eV"}}, "failed": {"barrier for electrons": "an error in a change of 0.83 eV, against a bar of 0.13 and 0.27 for predicting no change"}}, "warnings": "An alloy is one small ordered cell, the interfaces are undoped, and the atoms don't vibrate. Whether a layer could be grown, or would relax its strain, separate or take another structure, is untested. Each bulk layer keeps a centre of inversion, so a ferroelectric is calculated unpolarised. The superlattice's free planes can polarise. In five junctions with a titanate, barring their moves in the plane changed the r²SCAN line-up by up to 0.05 eV. Relaxed in the DFT code's r²SCAN, eleven alloys' lattice constants lay from 0.1% below to 0.8% above the interpolated ones, so an alloy's strains can be out by that much. Two B cations in equal amounts are in rock-salt order, whose gap may be far from a random alloy's. The layers share an AO plane at one interface and a BO₂ plane at the other, and the barriers are the mean of the two. Those planes leave no charge even where the cations' valences differ, so any electron gas is left out.", "definitions": "The barrier for electrons is the second layer's conduction edge less the first's, and that for holes is the first's valence edge less the second's. Of the four methods, the last is the result, and the only one that the check against measurements speaks of. The substrate only sets the lattice in the plane. Strain is positive under tension, against a lattice that in an alloy is interpolated linearly between calculated ones.", "barriers_from_the_first_layer_into_the_second_eV": {"r²SCAN": {"electrons": 2.03, "holes": 0.265}, "HSE06": {"electrons": 1.992, "holes": 0.327}, "dielectric-dependent hybrid": {"electrons": 2.206, "holes": 0.657}, "that hybrid with spin–orbit coupling": {"electrons": 2.211, "holes": 0.644}}, "calculated_alignment": "straddling (type I)", "layers": [{"material": "SrTiO₃", "is_an_ordered_model_of_an_alloy": false, "strains_along_the_cell_vectors_in_the_plane_percent": [0.0, 0.0], "principal_strains_in_the_plane_percent": [0.0, 0.0], "strain_along_the_growth_percent": -0.07, "mean_bonds_A": {"Ti–O": 1.955}, "mean_B_O_B_angles_degrees": {"in the plane": 174.8, "across the plane": 172.7}, "electronic_permittivity_r2scan": 5.65, "share_of_exact_exchange": 0.177, "orbitals_of_the_edges_r2scan": {"valence": {"O 2p": 0.995, "Ti 3d": 0.005}, "conduction": {"Ti 3d": 1.0}}, "gap_eV": {"r²SCAN": 2.306, "HSE06": 3.384, "dielectric-dependent hybrid": 3.457, "that hybrid with spin–orbit coupling": 3.447}, "structure_before_relaxing_A": {"symbols": ["O", "O", "O", "O", "O", "O", "O", "O", "O", "O", "O", "O", "Ti", "Ti", "Ti", "Ti", "Sr", "Sr", "Sr", "Sr"], "cell": [[5.524, 0.0, 0.0], [0.0, 5.524, 0.0], [0.0, 0.0, 7.812]], "positions": [[1.2429, 1.5191, -0.195303], [4.0049, 1.2429, 0.195303], [1.5191, 4.2811, -0.195303], [4.2811, 4.0049, 0.195303], [0.276196, 0.0, 1.953], [2.485804, 2.762, 1.953], [1.2429, 1.5191, 4.101303], [4.0049, 1.2429, 3.710697], [1.5191, 4.2811, 4.101303], [4.2811, 4.0049, 3.710697], [-0.276196, 0.0, 5.859], [3.038196, 2.762, 5.859], [0.0, 0.0, 0.0], [2.762, 2.762, 0.0], [0.0, 0.0, 3.906], [2.762, 2.762, 3.906], [2.762, 0.0, 1.953], [0.0, 2.762, 1.953], [2.762, 0.0, 5.859], [0.0, 2.762, 5.859]]}, "structure_after_relaxing_A": {"symbols": ["O", "O", "O", "O", "O", "O", "O", "O", "O", "O", "O", "O", "Ti", "Ti", "Ti", "Ti", "Sr", "Sr", "Sr", "Sr"], "cell": [[5.524, 0.0, 0.0], [0.0, 5.524, 0.0], [0.0, 0.0, 7.806598]], "positions": [[1.380011, 1.382032, 7.718395], [4.142011, 1.379968, 0.088204], [1.381989, 4.144032, 7.718395], [4.143989, 4.141968, 0.088204], [0.123908, 0.000296, 1.95165], [2.638092, 2.762296, 1.95165], [1.380011, 1.382032, 3.991503], [4.142011, 1.379968, 3.815095], [1.381989, 4.144032, 3.991503], [4.143989, 4.141968, 3.815095], [5.400092, -0.000296, 5.854949], [2.885908, 2.761704, 5.854949], [0.0, -0.0, -0.0], [2.762, 2.762, -0.0], [0.0, -0.0, 3.903299], [2.762, 2.762, 3.903299], [2.764419, -0.000317, 1.95165], [-0.002419, 2.761683, 1.95165], [2.759581, 0.000317, 5.854949], [0.002419, 2.762317, 5.854949]]}}, {"material": "CaZr₀.₇₅Hf₀.₂₅O₃", "is_an_ordered_model_of_an_alloy": true, "strains_along_the_cell_vectors_in_the_plane_percent": [-2.47, -2.47], "principal_strains_in_the_plane_percent": [-2.47, -2.47], "strain_along_the_growth_percent": 1.66, "mean_bonds_A": {"Zr–O": 2.081, "Hf–O": 2.068}, "mean_B_O_B_angles_degrees": {"in the plane": 143.6, "across the plane": 147.2}, "electronic_permittivity_r2scan": 4.23, "share_of_exact_exchange": 0.236, "orbitals_of_the_edges_r2scan": {"valence": {"O 2p": 0.984, "Zr 4p": 0.006}, "conduction": {"O 2p": 0.039, "Zr 4d": 0.812, "Hf 5d": 0.148}}, "gap_eV": {"r²SCAN": 4.6, "HSE06": 5.704, "dielectric-dependent hybrid": 6.32, "that hybrid with spin–orbit coupling": 6.301}, "structure_before_relaxing_A": {"symbols": ["O", "O", "O", "O", "O", "O", "O", "O", "O", "O", "O", "O", "Zr", "Zr", "Zr", "Hf", "Ca", "Ca", "Ca", "Ca"], "cell": [[5.524, 0.0, 0.0], [0.0, 5.524, 0.0], [0.0, 0.0, 8.131193]], "positions": [[1.2429, 1.5191, -0.203283], [4.0049, 1.2429, 0.203283], [1.5191, 4.2811, -0.203283], [4.2811, 4.0049, 0.203283], [0.276196, 0.0, 2.032798], [2.485804, 2.762, 2.032798], [1.2429, 1.5191, 4.268879], [4.0049, 1.2429, 3.862314], [1.5191, 4.2811, 4.268879], [4.2811, 4.0049, 3.862314], [-0.276196, 0.0, 6.098395], [3.038196, 2.762, 6.098395], [0.0, 0.0, 0.0], [2.762, 2.762, 0.0], [0.0, 0.0, 4.065596], [2.762, 2.762, 4.065596], [2.762, 0.0, 2.032798], [0.0, 2.762, 2.032798], [2.762, 0.0, 6.098395], [0.0, 2.762, 6.098395]]}, "structure_after_relaxing_A": {"symbols": ["O", "O", "O", "O", "O", "O", "O", "O", "O", "O", "O", "O", "Zr", "Zr", "Zr", "Hf", "Ca", "Ca", "Ca", "Ca"], "cell": [[5.524, 0.0, 0.0], [-0.0, 5.524, 0.0], [0.002825, 0.005196, 8.142881]], "positions": [[1.059058, 1.707817, 7.681045], [3.817776, 1.060296, 0.460065], [1.709049, 4.4689, 7.682816], [4.467767, 3.821379, 0.461836], [0.566209, 0.209997, 2.036358], [2.201524, 2.968084, 2.047336], [1.073123, 1.699539, 4.525642], [3.822647, 1.075353, 3.618253], [1.704178, 4.453843, 4.524628], [4.453702, 3.829657, 3.617239], [4.960616, -0.204801, 6.106523], [3.325302, 2.561112, 6.095545], [0.0, 0.0, 0.0], [2.762, 2.762, -0.0], [0.001413, 0.002598, 4.071441], [2.763413, 2.764598, 4.071441], [2.82276, -0.26161, 2.044445], [-0.058836, 2.50205, 2.043509], [2.704065, 0.266806, 6.098436], [0.061661, 3.027146, 6.099372]]}}], "superlattice": {"thicknesses_A": {"CaZr₀.₇₅Hf₀.₂₅O₃": 22.4, "SrTiO₃": 25.4}, "atoms_held": [1, 3, 6, 8, 11, 14, 17, 20, 23, 26, 29, 31, 34, 36, 39, 42, 45, 48, 51, 53, 56, 59, 63, 66, 70, 73, 76, 79, 82, 85, 89, 92, 95, 98, 102, 105, 108, 111, 115, 118], "structure_before_relaxing_A": {"symbols": ["O", "O", "O", "O", "O", "O", "O", "O", "O", "O", "O", "O", "O", "O", "O", "O", "O", "O", "O", "O", "O", "O", "O", "O", "O", "O", "O", "O", "O", "O", "O", "O", "O", "Zr", "Zr", "Zr", "Zr", "Zr", "Zr", "Zr", "Zr", "Hf", "Hf", "Hf", "Ca", "Ca", "Ca", "Ca", "Ca", "Ca", "Ca", "Ca", "Ca", "Ca", "Ca", "O", "O", "O", "O", "O", "O", "O", "O", "O", "O", "O", "O", "O", "O", "O", "O", "O", "O", "O", "O", "O", "O", "O", "O", "O", "O", "O", "O", "O", "O", "O", "O", "O", "O", "O", "O", "O", "O", "O", "Ti", "Ti", "Ti", "Ti", "Ti", "Ti", "Ti", "Ti", "Ti", "Ti", "Ti", "Ti", "Ti", "Sr", "Sr", "Sr", "Sr", "Sr", "Sr", "Sr", "Sr", "Sr", "Sr", "Sr", "Sr", "Sr"], "cell": [[5.524, 0.0, 0.0], [-0.0, 5.524, 0.0], [0.007769, 0.014289, 47.764366]], "positions": [[1.064002, 1.71691, 47.30253], [1.059058, 1.707817, 7.681045], [1.061883, 1.713013, 15.823926], [3.820601, 1.065492, 8.602946], [3.823426, 1.070688, 16.745827], [1.713993, 4.477993, 47.304301], [1.709049, 4.4689, 7.682816], [1.711874, 4.474096, 15.825697], [4.470592, 3.826575, 8.604717], [4.473417, 3.831771, 16.747598], [0.566209, 0.209997, 2.036358], [0.569034, 0.215193, 10.179239], [0.571859, 0.220389, 18.32212], [2.201524, 2.968084, 2.047336], [2.204349, 2.97328, 10.190217], [2.207174, 2.978476, 18.333098], [1.073123, 1.699539, 4.525642], [1.075948, 1.704735, 12.668523], [1.078773, 1.709931, 20.811404], [3.822647, 1.075353, 3.618253], [3.825472, 1.080549, 11.761134], [3.828297, 1.085745, 19.904015], [1.704178, 4.453843, 4.524628], [1.707003, 4.459039, 12.667509], [1.709828, 4.464235, 20.81039], [4.453702, 3.829657, 3.617239], [4.456527, 3.834853, 11.76012], [4.459352, 3.840049, 19.903001], [4.960616, 5.319199, 6.106523], [4.963441, 5.324395, 14.249404], [3.325302, 2.561112, 6.095545], [3.328127, 2.566308, 14.238426], [3.330952, 2.571504, 22.381307], [-0.0, 0.0, -0.0], [0.002825, 0.005196, 8.142881], [0.00565, 0.010392, 16.285762], [2.764825, 2.767196, 8.142881], [2.76765, 2.772392, 16.285762], [0.001413, 0.002598, 4.071441], [0.004238, 0.007794, 12.214322], [0.007063, 0.01299, 20.357203], [2.763413, 2.764598, 4.071441], [2.766238, 2.769794, 12.214322], [2.769063, 2.77499, 20.357203], [2.82276, 5.26239, 2.044445], [2.825585, 5.267586, 10.187326], [2.82841, 5.272782, 18.330207], [5.465164, 2.50205, 2.043509], [5.467989, 2.507246, 10.18639], [5.470814, 2.512442, 18.329271], [2.704065, 0.266806, 6.098436], [2.70689, 0.272002, 14.241317], [0.061661, 3.027146, 6.099372], [0.064486, 3.032342, 14.242253], [0.067311, 3.037538, 22.385134], [1.38778, 1.396321, 24.256369], [1.38778, 1.396321, 32.062967], [1.38778, 1.396321, 39.869565], [4.14978, 1.394257, 24.432776], [4.14978, 1.394257, 32.239374], [4.14978, 1.394257, 40.045972], [4.142011, 1.379968, 0.088204], [1.389758, 4.158321, 24.256369], [1.389758, 4.158321, 32.062967], [1.389758, 4.158321, 39.869565], [4.151758, 4.156257, 24.432776], [4.151758, 4.156257, 32.239374], [4.151758, 4.156257, 40.045972], [4.143989, 4.141968, 0.088204], [0.131677, 0.014585, 26.296222], [0.131677, 0.014585, 34.10282], [0.131677, 0.014585, 41.909418], [2.645861, 2.776585, 26.296222], [2.645861, 2.776585, 34.10282], [2.645861, 2.776585, 41.909418], [1.38778, 1.396321, 28.336075], [1.38778, 1.396321, 36.142673], [1.38778, 1.396321, 43.949271], [4.14978, 1.394257, 28.159667], [4.14978, 1.394257, 35.966265], [4.14978, 1.394257, 43.772863], [1.389758, 4.158321, 28.336075], [1.389758, 4.158321, 36.142673], [1.389758, 4.158321, 43.949271], [4.151758, 4.156257, 28.159667], [4.151758, 4.156257, 35.966265], [4.151758, 4.156257, 43.772863], [5.407861, 0.013993, 22.392923], [5.407861, 0.013993, 30.199521], [5.407861, 0.013993, 38.006119], [5.407861, 0.013993, 45.812717], [2.893677, 2.775993, 30.199521], [2.893677, 2.775993, 38.006119], [2.893677, 2.775993, 45.812717], [0.007769, 0.014289, 24.344572], [0.007769, 0.014289, 32.15117], [0.007769, 0.014289, 39.957768], [2.769769, 2.776289, 24.344572], [2.769769, 2.776289, 32.15117], [2.769769, 2.776289, 39.957768], [2.762, 2.762, -0.0], [0.007769, 0.014289, 28.247871], [0.007769, 0.014289, 36.054469], [0.007769, 0.014289, 43.861067], [2.769769, 2.776289, 28.247871], [2.769769, 2.776289, 36.054469], [2.769769, 2.776289, 43.861067], [2.772188, 0.013972, 26.296222], [2.772188, 0.013972, 34.10282], [2.772188, 0.013972, 41.909418], [0.00535, 2.775972, 26.296222], [5.52935, 2.775972, 34.10282], [5.52935, 2.775972, 41.909418], [2.76735, 0.014606, 22.392923], [2.76735, 0.014606, 30.199521], [2.76735, 0.014606, 38.006119], [2.76735, 0.014606, 45.812717], [0.010188, 2.776606, 30.199521], [0.010188, 2.776606, 38.006119], [0.010188, 2.776606, 45.812717]]}, "structure_after_relaxing_A": {"symbols": ["O", "O", "O", "O", "O", "O", "O", "O", "O", "O", "O", "O", "O", "O", "O", "O", "O", "O", "O", "O", "O", "O", "O", "O", "O", "O", "O", "O", "O", "O", "O", "O", "O", "Zr", "Zr", "Zr", "Zr", "Zr", "Zr", "Zr", "Zr", "Hf", "Hf", "Hf", "Ca", "Ca", "Ca", "Ca", "Ca", "Ca", "Ca", "Ca", "Ca", "Ca", "Ca", "O", "O", "O", "O", "O", "O", "O", "O", "O", "O", "O", "O", "O", "O", "O", "O", "O", "O", "O", "O", "O", "O", "O", "O", "O", "O", "O", "O", "O", "O", "O", "O", "O", "O", "O", "O", "O", "O", "O", "Ti", "Ti", "Ti", "Ti", "Ti", "Ti", "Ti", "Ti", "Ti", "Ti", "Ti", "Ti", "Ti", "Sr", "Sr", "Sr", "Sr", "Sr", "Sr", "Sr", "Sr", "Sr", "Sr", "Sr", "Sr", "Sr"], "cell": [[5.524, 0.0, 0.0], [0.0, 5.524, 0.0], [0.007769, 0.014289, 47.764366]], "positions": [[1.15756, 1.732473, 47.596606], [1.059058, 1.707817, 7.681045], [1.069701, 1.704789, 15.798264], [3.820601, 1.065492, 8.602946], [3.817262, 1.072105, 16.751332], [1.727316, 4.408582, 47.610105], [1.709049, 4.4689, 7.682816], [1.699465, 4.46866, 15.823264], [4.470592, 3.826575, 8.604717], [4.468361, 3.838862, 16.760057], [0.518604, 0.195795, 2.085886], [0.569034, 0.215193, 10.179239], [0.562197, 0.260398, 18.313488], [2.277737, 2.914591, 2.027445], [2.204349, 2.97328, 10.190217], [2.203228, 2.950328, 18.322024], [1.088922, 1.666609, 4.544368], [1.075948, 1.704735, 12.668523], [0.994055, 1.814059, 20.822308], [3.778329, 1.020527, 3.630216], [3.825472, 1.080549, 11.761134], [3.840683, 1.124605, 19.96341], [1.680235, 4.413247, 4.523141], [1.707003, 4.459039, 12.667509], [1.798529, 4.573359, 20.578431], [4.482156, 3.782281, 3.624912], [4.456527, 3.834853, 11.76012], [4.43413, 3.887345, 19.942396], [4.942377, 5.307869, 6.118031], [4.963441, 5.324395, 14.249404], [3.336125, 2.551987, 6.094548], [3.328127, 2.566308, 14.238426], [3.158724, 2.771597, 22.421033], [0.017896, -0.032525, 0.091086], [0.002825, 0.005196, 8.142881], [-0.00068, 0.021305, 16.280904], [2.764825, 2.767196, 8.142881], [2.764859, 2.774118, 16.281052], [-0.026409, -0.000868, 4.102766], [0.004238, 0.007794, 12.214322], [0.045343, 0.019624, 20.327952], [2.781994, 2.751572, 4.086401], [2.766238, 2.769794, 12.214322], [2.718264, 2.778055, 20.33481], [2.79264, 5.272085, 1.966937], [2.825585, 5.267586, 10.187326], [2.827101, 5.277758, 18.370474], [5.47373, 2.529687, 1.970976], [5.467989, 2.507246, 10.18639], [5.444492, 2.538535, 18.363945], [2.685501, 0.260793, 6.084617], [2.70689, 0.272002, 14.241317], [0.074137, 3.023287, 6.093397], [0.064486, 3.032342, 14.242253], [-0.006629, 2.931606, 22.59636], [1.282534, 1.479753, 24.137658], [1.38778, 1.396321, 32.062967], [1.403069, 1.38348, 39.857304], [4.084056, 1.301613, 24.498054], [4.14978, 1.394257, 32.239374], [4.169694, 1.415428, 40.053628], [3.849232, 1.196198, 0.374264], [1.465579, 4.199356, 24.211692], [1.389758, 4.158321, 32.062967], [1.372531, 4.148085, 39.854877], [4.220091, 4.067182, 24.568499], [4.151758, 4.156257, 32.239374], [4.13657, 4.181091, 40.051498], [4.342877, 3.86525, 0.386566], [0.208097, 0.034628, 26.30219], [0.131677, 0.014585, 34.10282], [0.164782, 0.010894, 41.901215], [2.594151, 2.728536, 26.304017], [2.645861, 2.776585, 34.10282], [2.619289, 2.780153, 41.901231], [1.421209, 1.366277, 28.382588], [1.38778, 1.396321, 36.142673], [1.382038, 1.407519, 43.9703], [4.183376, 1.410474, 28.155035], [4.14978, 1.394257, 35.966265], [4.159843, 1.402761, 43.716248], [1.376994, 4.129269, 28.351745], [1.389758, 4.158321, 36.142673], [1.403848, 4.17081, 43.978672], [4.139816, 4.172644, 28.129323], [4.151758, 4.156257, 35.966265], [4.15266, 4.162483, 43.721076], [5.261641, -0.176587, 22.439415], [5.399228, 0.002813, 30.201432], [5.407861, 0.013993, 38.006119], [5.310609, 0.000151, 45.784278], [2.912847, 2.783306, 30.20187], [2.893677, 2.775993, 38.006119], [2.995165, 2.753394, 45.821673], [-0.003409, 0.094841, 24.341133], [0.007769, 0.014289, 32.15117], [0.0108, 0.026171, 39.944075], [2.80379, 2.860841, 24.340876], [2.769769, 2.776289, 32.15117], [2.766332, 2.788791, 39.972896], [2.692558, 2.738503, 0.136041], [0.020188, 0.015448, 28.250399], [0.007769, 0.014289, 36.054469], [-0.00114, 0.081374, 43.827102], [2.77086, 2.771513, 28.248618], [2.769769, 2.776289, 36.054469], [2.779492, 2.844941, 43.898436], [2.78414, 0.021314, 26.342139], [2.772188, 0.013972, 34.10282], [2.772018, 0.044353, 41.887352], [0.023082, 2.783012, 26.337367], [5.52935, 2.775972, 34.10282], [5.532231, 2.808294, 41.885201], [2.760451, 0.139976, 22.497443], [2.773699, 0.006509, 30.213482], [2.76735, 0.014606, 38.006119], [2.766133, 0.102134, 45.735813], [0.011689, 2.771832, 30.210647], [0.010188, 2.776606, 38.006119], [0.002849, 2.844626, 45.725416]]}}, "run_times": ["r²SCAN relaxation of a strained layer in the DFT code, 2 runs (20 atoms): 23 to 38 s each on 16 vCPUs (AMD EPYC).", "r²SCAN bands and permittivity of a strained layer in the DFT code (20 atoms): 263 s on 16 vCPUs (AMD EPYC).", "r²SCAN, HSE06, dielectric-dependent hybrid and spin–orbit levels of a strained layer in the DFT code, 2 runs (20 atoms): 81 to 228 s each on 16 vCPUs (AMD EPYC, Intel Xeon).", "r²SCAN relaxation of a strained layer in the DFT code, 2 runs (20 atoms): 90 to 124 s each on 16 vCPUs (Intel Xeon).", "r²SCAN bands and permittivity of a strained layer in the DFT code (20 atoms): 101 s on 16 vCPUs (AMD EPYC).", "r²SCAN relaxation of the superlattice (120 atoms): 427 s on 16 vCPUs (Intel Xeon)."]}